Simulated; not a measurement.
{"material": "amorphous SiO₂/largely crystalline HfO₂ with an oxide layer of 75% Sn and 25% Mo", "family": "dipole layers between amorphous silica and largely crystalline hafnia", "design": {"dopant": "Sn", "codopant": "Mo", "share": 25}, "added_cations_1e14_per_cm2": {"Mo": 1.81, "Sn": 5.44}, "method": "Learned potentials made this structure. NEP89 quenched the two films, and PET-MAD relaxed them, and then, with every mass set to 25 u, melted the middle of the stack at 5000 K, held it at 3200 K for 4.5 ps, cooled it to 1400 K in 9 ps and then to 100 K, and relaxed it. r²SCAN at 500 eV (PAW, Γ point, dipole correction) then relaxed it for up to 12 steps, towards 0.12 eV/Å. Atoms tagged 0 stayed where the potentials put them, and those tagged 2 moved as one body. The undoped stacks' and crystalline oxides' values were calculated beforehand in the DFT code, with the same PAW files. A threshold shift is the vacuum step of a blank, which is the same stack with a layer of HfO₂, less this stack's.", "check_against_measurements": "This method missed its check: for six elements, differences between mean shifts were 0.32 V off, where 0.25 was allowed and predicting no change gives 0.44. That supports a large change's direction, and not its size. The other quantities are unchecked. No measured shift was compared for Mo. No measured shift was compared for Sn.", "limits": "There is no silicon channel, gate metal or fixed charge, and the layer was put at the interface by hand. The potentials have no explicit long-range electrostatics. PET-MAD's energies favour large dipoles more than r²SCAN's do, so it probably exaggerates differences between layers. The slab's free faces can set its gap. The melt's height is fixed by an assumed volume for each oxide, which the added thickness mostly repeats.", "note": "This is one small glass. Its step scatters from glass to glass by 0.6 to 1.2 V, depending on the layer, so only the mean of many is a prediction. A state's shares are as the DFT code divides it among the atoms, and another division would give other shares.", "zero_of_the_shifts": "The blank only adds HfO₂ to HfO₂, which should shift nothing, yet its vacuum step lies 0.26 ± 0.05 V from that of the stack with no layer, for an unknown cause. So the zero of these shifts is unsure by about that much, and those from the blank were mostly more negative than the measured ones. This layer's mean shift is negative from the blank and positive from the stack with no layer, so the calculation doesn't show which way it moves a threshold.", "threshold_shift_of_all_cells_V": {"mean": -0.128, "standard_error": 0.074, "cells": 120, "mean_from_the_stack_with_no_layer": 0.146}, "r2SCAN": {"vacuum_step_hafnia_less_silica_eV": -1.335, "slab_gap_eV": 2.825, "highest_filled_state_shares": {"Si": 0.0, "O": 0.96, "Hf": 0.04, "Sn": 0.0, "Mo": 0.0}, "lowest_empty_state_shares": {"Si": 0.01, "O": 0.55, "Hf": 0.05, "Sn": 0.31, "Mo": 0.08}, "threshold_shift_V": -0.757, "largest_force_left_eV_per_angstrom": 0.108, "dopants": {"Mo": {"effective_coordination_number": 3.94, "oxygen_bond_angstrom": 1.786, "share_of_its_oxygens_on_Si": 0.0, "share_of_its_oxygens_on_Hf": 0.5}, "Sn": {"effective_coordination_number": 4.49, "oxygen_bond_angstrom": 2.002, "share_of_its_oxygens_on_Si": 0.18, "share_of_its_oxygens_on_Hf": 0.59}}, "Si_O_Si_bridges": 46, "oxygens_on_one_Si": 4, "O_O_bonds": 0}, "structure_from_the_learned_potentials": {"cell_angstrom": [10.5, 10.5, 30.0], "elements": "Si O Si Si Si O O O O Si O O Si O O O O O Si O O Si O O Si Si O Si O Si O O O O Si O O Si O Si O O O Si Si O Si Si Si O Si O O O Si O O O O O O O O Si O O O O O Si O O O Hf Hf Hf Hf Hf Hf O Hf O Hf O O O O O Hf Hf O O O O Hf O O O Hf O O O O O Hf O O O O Hf Hf Hf Hf O O O O O O O O Hf O Hf O O O Hf O O O O Hf O O O O Hf O Hf O O Hf O O O O O Sn O Mo O O Mo O O Sn Sn O O O O O Sn O O Sn O Sn O", "tags": "11110110001110111110001100100110001001000111100100111100011001000011011112122121111121212221122221111212121121221211221111211221112211222222122211111111111111111111111111", "positions_angstrom": [[9.452, 8.877, 11.773], [8.902, 10.361, 11.945], [6.73, 7.776, 12.106], [2.189, 7.062, 9.57], [8.864, 7.868, 6.505], [9.927, 2.341, 12.465], [1.231, 5.801, 9.93], [5.533, 2.681, 6.843], [7.373, 4.471, 6.203], [2.384, 2.802, 9.058], [3.094, 9.62, 12.751], [9.461, 4.306, 10.434], [5.195, 5.113, 12.003], [10.433, 10.126, 8.733], [4.584, 10.034, 10.59], [8.935, 1.402, 9.953], [9.362, 8.123, 10.323], [3.14, 1.599, 9.822], [8.035, 7.522, 9.574], [9.747, 3.645, 5.554], [7.304, 3.575, 8.647], [9.928, 2.061, 5.934], [6.34, 6.231, 12.317], [0.486, 8.952, 12.192], [4.35, 5.27, 8.962], [6.373, 3.944, 7.353], [2.46, 7.959, 10.872], [0.784, 9.171, 7.721], [3.167, 4.187, 8.843], [3.06, 6.224, 14.043], [2.149, 5.118, 14.824], [6.188, 0.344, 5.824], [8.029, 0.079, 7.669], [1.421, 7.861, 8.407], [0.571, 4.502, 10.672], [2.064, 2.247, 7.595], [4.922, 0.519, 8.176], [5.894, 2.143, 11.939], [10.311, 8.581, 6.584], [8.949, 4.845, 6.335], [3.718, 6.763, 9.042], [2.042, 7.314, 13.428], [8.321, 7.972, 12.665], [8.492, 4.589, 9.184], [4.579, 0.885, 9.699], [1.906, 10.106, 7.038], [2.13, 1.106, 6.462], [8.888, 1.459, 11.609], [5.07, 1.144, 6.676], [5.334, 5.141, 7.694], [4.577, 10.001, 12.212], [5.628, 8.828, 12.737], [5.609, 1.954, 10.347], [7.754, 5.944, 9.654], [7.746, 10.481, 6.063], [3.649, 1.097, 5.878], [9.071, 6.394, 5.83], [5.048, 5.028, 10.401], [5.518, 3.609, 12.498], [9.815, 1.931, 7.563], [0.899, 1.515, 5.463], [5.054, 0.968, 12.722], [9.45, 4.824, 7.892], [9.256, 0.728, 8.502], [8.181, 7.773, 7.99], [7.981, 8.925, 5.624], [3.88, 5.585, 12.803], [7.457, 1.967, 12.143], [8.751, 1.072, 5.346], [2.01, 8.468, 12.322], [6.836, 8.141, 10.506], [1.131, 3.153, 9.977], [6.777, 0.224, 18.941], [7.034, 9.053, 24.224], [5.054, 7.403, 19.116], [8.784, 6.469, 23.126], [5.281, 1.217, 23.123], [3.564, 10.168, 20.559], [5.282, 6.467, 23.127], [7.061, 7.519, 19.675], [8.97, 7.474, 18.88], [0.281, 8.891, 18.412], [1.96, 4.863, 16.806], [3.459, 0.839, 18.861], [1.78, 10.348, 24.594], [9.036, 5.248, 13.966], [0.037, 5.06, 22.646], [1.84, 6.28, 21.013], [0.033, 9.056, 24.225], [1.782, 6.467, 23.13], [0.029, 10.31, 22.641], [1.924, 1.042, 20.99], [8.826, 6.217, 21.027], [3.53, 10.305, 22.639], [0.033, 3.804, 24.227], [7.034, 2.33, 22.835], [1.78, 2.654, 24.651], [5.764, 5.534, 18.56], [1.818, 7.602, 19.286], [3.305, 6.236, 18.971], [8.946, 9.036, 20.253], [8.784, 7.905, 24.652], [1.6, 6.871, 17.052], [5.282, 10.346, 24.596], [6.958, 9.639, 20.67], [0.034, 7.586, 22.835], [8.802, 3.692, 20.438], [6.361, 3.42, 19.531], [8.78, 10.346, 24.6], [7.138, 5.243, 20.285], [8.784, 1.218, 23.125], [3.533, 9.053, 24.224], [0.082, 10.297, 20.378], [1.782, 7.907, 24.654], [5.313, 0.742, 21.065], [6.873, 7.435, 14.767], [7.034, 10.303, 22.64], [3.532, 7.58, 22.838], [8.386, 5.457, 18.508], [0.126, 6.491, 19.29], [5.139, 8.735, 20.71], [3.373, 4.926, 20.547], [0.032, 2.338, 22.832], [1.958, 2.302, 19.264], [5.218, 5.966, 20.964], [7.033, 7.58, 22.836], [8.779, 5.096, 24.597], [5.027, 0.152, 17.748], [8.646, 0.897, 20.964], [1.701, 9.042, 20.678], [5.282, 2.654, 24.649], [3.529, 5.053, 22.644], [10.467, 4.874, 20.526], [6.823, 4.177, 16.598], [7.03, 5.054, 22.641], [3.532, 2.331, 22.836], [5.28, 5.095, 24.599], [3.531, 3.802, 24.227], [8.784, 2.654, 24.653], [1.78, 1.219, 23.122], [5.728, 8.466, 17.509], [5.283, 7.905, 24.65], [7.033, 3.802, 24.225], [1.782, 5.097, 24.606], [3.999, 7.01, 15.111], [9.123, 7.475, 16.815], [0.044, 4.195, 15.909], [1.645, 10.112, 15.952], [9.265, 4.024, 17.45], [5.363, 2.083, 17.383], [1.16, 1.376, 15.823], [3.517, 8.827, 18.817], [9.996, 1.331, 16.03], [5.444, 3.908, 17.608], [10.232, 8.338, 14.637], [4.851, 10.211, 15.804], [0.488, 8.459, 16.439], [10.488, 3.85, 13.741], [3.623, 3.576, 19.117], [0.604, 4.116, 18.462], [1.657, 3.703, 20.771], [1.359, 2.293, 14.301], [2.013, 2.459, 17.032], [5.356, 8.332, 15.55], [4.001, 4.515, 16.706], [8.471, 2.312, 17.786], [7.801, 2.051, 19.592], [0.918, 4.683, 12.229], [8.768, 7.022, 14.755], [0.28, 1.186, 19.035]]}, "structure_after_r2SCAN": {"cell_angstrom": [10.5, 10.5, 30.0], "elements": "Si O Si Si Si O O O O Si O O Si O O O O O Si O O Si O O Si Si O Si O Si O O O O Si O O Si O Si O O O Si Si O Si Si Si O Si O O O Si O O O O O O O O Si O O O O O Si O O O Hf Hf Hf Hf Hf Hf O Hf O Hf O O O O O Hf Hf O O O O Hf O O O Hf O O O O O Hf O O O O Hf Hf Hf Hf O O O O O O O O Hf O Hf O O O Hf O O O O Hf O O O O Hf O Hf O O Hf O O O O O Sn O Mo O O Mo O O Sn Sn O O O O O Sn O O Sn O Sn O", "tags": "11110110001110111110001100100110001001000111100100111100011001000011011112122121111121212221122221111212121121221211221111211221112211222222122211111111111111111111111111", "positions_angstrom": [[9.442, 8.696, 11.802], [8.924, 10.193, 11.917], [6.672, 7.672, 12.031], [2.171, 7.024, 9.555], [8.864, 7.868, 6.505], [10.004, 2.142, 12.388], [1.199, 5.762, 9.878], [5.533, 2.681, 6.843], [7.373, 4.471, 6.203], [2.384, 2.802, 9.058], [3.042, 9.485, 12.789], [9.441, 4.266, 10.429], [5.17, 4.941, 11.935], [10.433, 10.126, 8.733], [4.474, 9.979, 10.596], [8.892, 1.333, 9.962], [9.391, 8.005, 10.322], [3.181, 1.638, 9.839], [8.043, 7.482, 9.558], [9.747, 3.645, 5.554], [7.304, 3.575, 8.647], [9.928, 2.061, 5.934], [6.213, 6.144, 12.254], [0.462, 8.742, 12.303], [4.35, 5.27, 8.962], [6.373, 3.944, 7.353], [2.43, 7.829, 10.919], [0.784, 9.171, 7.721], [3.167, 4.187, 8.843], [2.915, 5.756, 13.916], [1.936, 4.641, 14.625], [6.188, 0.344, 5.824], [8.029, 0.079, 7.669], [1.421, 7.861, 8.407], [0.551, 4.461, 10.623], [2.064, 2.247, 7.595], [4.922, 0.519, 8.176], [5.939, 1.984, 11.981], [10.311, 8.581, 6.584], [8.949, 4.845, 6.335], [3.718, 6.763, 9.042], [2.135, 7.106, 13.48], [8.254, 7.787, 12.603], [8.49, 4.57, 9.178], [4.573, 0.836, 9.712], [1.906, 10.106, 7.038], [2.13, 1.106, 6.462], [8.897, 1.291, 11.61], [5.07, 1.144, 6.676], [5.334, 5.141, 7.694], [4.513, 9.891, 12.22], [5.559, 8.687, 12.68], [5.686, 1.795, 10.386], [7.741, 5.914, 9.647], [7.746, 10.481, 6.063], [3.649, 1.097, 5.878], [9.071, 6.394, 5.83], [5.093, 4.902, 10.338], [5.598, 3.483, 12.472], [9.815, 1.931, 7.563], [0.899, 1.515, 5.463], [5.038, 0.839, 12.747], [9.45, 4.824, 7.892], [9.256, 0.728, 8.502], [8.181, 7.773, 7.99], [7.981, 8.925, 5.624], [3.742, 5.256, 12.622], [7.49, 1.766, 12.236], [8.751, 1.072, 5.346], [2.0, 8.285, 12.389], [6.821, 8.107, 10.455], [1.095, 3.11, 9.93], [6.677, -0.593, 18.684], [6.825, 8.076, 23.983], [4.843, 6.494, 18.866], [8.575, 5.492, 22.884], [5.073, 0.241, 22.882], [3.343, 9.202, 20.333], [5.073, 5.49, 22.885], [6.841, 6.586, 19.407], [8.74, 6.614, 18.652], [0.124, 8.138, 18.297], [1.882, 4.28, 16.735], [3.252, -0.123, 18.614], [1.572, 9.371, 24.352], [9.008, 4.747, 13.869], [-0.172, 4.084, 22.405], [1.637, 5.337, 20.763], [-0.176, 8.079, 23.984], [1.573, 5.491, 22.888], [-0.179, 9.333, 22.4], [1.729, 0.096, 20.733], [8.618, 5.276, 20.77], [3.322, 9.328, 22.398], [-0.176, 2.827, 23.986], [6.825, 1.354, 22.594], [1.572, 1.677, 24.409], [5.542, 4.663, 18.28], [1.578, 6.715, 19.106], [2.961, 5.201, 18.601], [8.722, 8.132, 20.053], [8.575, 6.928, 24.411], [1.445, 6.265, 16.864], [5.073, 9.369, 24.354], [6.739, 8.779, 20.424], [-0.175, 6.609, 22.594], [8.674, 2.806, 20.087], [6.275, 2.527, 19.168], [8.572, 9.37, 24.358], [6.943, 4.326, 19.985], [8.575, 0.241, 22.883], [3.324, 8.077, 23.982], [-0.136, 9.402, 20.156], [1.574, 6.931, 24.412], [5.103, -0.21, 20.798], [6.809, 7.096, 14.631], [6.826, 9.327, 22.398], [3.323, 6.603, 22.596], [8.162, 4.617, 18.16], [-0.112, 5.612, 19.029], [4.958, 7.808, 20.462], [3.175, 3.967, 20.293], [-0.177, 1.361, 22.591], [1.77, 1.386, 19.041], [4.993, 5.025, 20.686], [6.825, 6.604, 22.595], [8.571, 4.119, 24.355], [4.89, -0.598, 17.555], [8.422, -0.0, 20.727], [1.47, 8.113, 20.532], [5.074, 1.677, 24.408], [3.32, 4.076, 22.402], [10.313, 3.995, 20.298], [6.538, 3.382, 16.195], [6.821, 4.077, 22.4], [3.323, 1.354, 22.594], [5.072, 4.118, 24.358], [3.322, 2.825, 23.985], [8.575, 1.678, 24.411], [1.571, 0.243, 22.88], [5.499, 7.718, 17.363], [5.074, 6.928, 24.408], [6.824, 2.825, 23.983], [1.574, 4.12, 24.365], [3.936, 6.188, 15.116], [8.964, 6.857, 16.645], [0.016, 3.613, 15.783], [1.496, 9.447, 15.709], [9.224, 3.207, 17.235], [5.215, 1.249, 17.069], [1.099, 0.743, 15.477], [3.255, 7.817, 18.693], [9.916, 0.788, 15.558], [5.281, 3.065, 17.29], [10.136, 7.732, 14.507], [4.591, 9.493, 15.626], [0.356, 7.861, 16.303], [10.653, 3.559, 13.666], [3.48, 2.594, 18.937], [0.511, 3.305, 18.271], [1.471, 2.764, 20.558], [1.484, 1.811, 14.105], [1.82, 1.633, 16.869], [5.162, 7.659, 15.398], [3.78, 3.638, 16.446], [8.312, 1.527, 17.394], [7.767, 1.158, 19.236], [0.924, 4.59, 12.176], [8.634, 6.487, 14.613], [-0.032, 0.41, 18.896]]}, "run_times": ["melt and quench of 2 cells with the learned potential PET-MAD, 64 runs (170 atoms): 3,435 to 5,877 s each on 4 vCPUs (AMD EPYC, Intel Xeon).", "r²SCAN relaxation, 128 runs (170 atoms): 149 to 1,060 s each on 16 vCPUs (AMD EPYC, Intel Xeon).", "HSE06 single point, 3 runs (170 atoms): 478 to 799 s each on 16 vCPUs (AMD EPYC, Intel Xeon)."]}